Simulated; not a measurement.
{"formula": "VB2", "space_group": "P6/mmm", "property": "the elastic constants, and the bulk, shear and Young's moduli", "method": {"name": "small strains, starting from the crystal as relaxed in r²SCAN", "program": "VASP 6.6.1", "run_in": "r²SCAN", "as_run": ["VASP strained the relaxed crystal, in r²SCAN."], "in_general": "The cell is strained slightly along each independent direction, its atoms are relaxed, and the elastic constants are read from the stresses, in the ground state's own method and magnetic order. The moduli are Hill's means for a dense polycrystal at 0 K. They say how a perfect crystal gives at first, and nothing of when it yields or breaks. Our DFT code, VASP or ABINIT gives the forces and stresses, and our own scripts fit the constants to them. Outside our DFT code they also relax the atoms, and they correct VASP's stress for its cutoff."}, "notes": ["VASP strained the relaxed crystal, in r²SCAN."], "values": {"bulk_modulus_in_GPa": 296, "shear_modulus_in_GPa": 256, "Young's_modulus_in_GPa": 596}, "structure": {"cell": {"a": 2.985, "c": 3.014}, "sites": [["V", "1a", 0, 0, 0], ["B", "2d", "1/3", "2/3", 0.5]], "relaxed_in": "r²SCAN", "starting_structure": "a measured one from the Crystallography Open Database"}, "notes_on_the_results": {"notes": ["Elastic constants in GPa (atoms relaxed under strains of about 2%, x along a and y in the plane of a and b): C₁₁ = 718, C₁₂ = 122, C₁₃ = 125, C₃₃ = 513, C₄₄ = 234.", "A polycrystal, by Hill's mean: bulk modulus 296 GPa, shear modulus 256 GPa, Young's modulus 596 GPa, Poisson's ratio 0.16."]}, "run_times": {"this_calculation": ["The learned potential PET-OMat, finite-difference Hessian to precondition DFT's relaxation, 4 runs (3 atoms): 1 to 11 s each on 4 vCPUs (AMD EPYC), summing to 23 s.", "VASP, r²SCAN relaxation in a fixed cell for the elastic constants, 4 runs (3 atoms, 15,000 k-points): from 45 s (1 step) to 8.3 min (2 steps) on 16 vCPUs (AMD EPYC), summing to 17 min.", "Together these used 4.7 vCPU-hours."]}}